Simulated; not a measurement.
{"formula": "CdFe(SO4)2", "space_group": "C2/m", "property": "electric field gradients and quadrupole couplings", "method": {"name": "r²SCAN+U (U = 2.5 eV on Fe)", "program": "dft", "known_error": "In our tests on 74 crystals, none a known magnet or with a U, 83 quadrupole couplings lay typically 10% from the measured ones, but small ones can be far off, and in four salts with nearly degenerate d orbitals Fe's Mössbauer splittings were mostly 1.6 to 3 times too large."}, "notes": ["The gradients are for atoms at rest. Vzz is the tensor's principal value of largest size. A coupling is the size of eQVzz/h, for the isotope's tabulated quadrupole moment Q (Stone, IAEA, INDC(NDS)-0833, 2021). A site's number counts its element's sites in the structure's order.", "The gradients are those of the magnetic state, whose order, uneven filling of the orbitals or slight distortion can give a site a gradient or an asymmetry that the structure's symmetry forbids. Where it makes a site's atoms differ, the largest is given. An NQR line leaves out the hyperfine field of that order, which would split it.", "The remaining notes are on the crystal's structure and ground state.", "In our tests on oxides, the gap in r²SCAN with a U missed measured ones by 0.5 eV on average, and was about as often too wide as too narrow.", "r²SCAN+U can choose the wrong magnetic order, or give one to a crystal that really has none."], "caution": "Some of these results are doubtful; see the notes after them.", "values": {"sites": {"Cd": {"Vzz_1e21_V_per_m2": 4.87, "asymmetry": 0.94}, "Fe": {"Vzz_1e21_V_per_m2": 17.3, "asymmetry": 0.4}, "S": {"Vzz_1e21_V_per_m2": -0.72, "asymmetry": 0.97, "isotope": "33S", "quadrupole_coupling_size_MHz": 1.2, "highest_NQR_line_MHz": 0.688}, "O1": {"Vzz_1e21_V_per_m2": 14.2, "asymmetry": 0.21, "Vzz_axis": "towards a neighbouring S", "isotope": "17O", "quadrupole_coupling_size_MHz": 8.8, "highest_NQR_line_MHz": 2.62}, "O2": {"Vzz_1e21_V_per_m2": 13.9, "asymmetry": 0.27, "Vzz_axis": "towards a neighbouring S", "isotope": "17O", "quadrupole_coupling_size_MHz": 8.59, "highest_NQR_line_MHz": 2.54}, "O3": {"Vzz_1e21_V_per_m2": 14.2, "asymmetry": 0.3, "Vzz_axis": "towards a neighbouring S", "isotope": "17O", "quadrupole_coupling_size_MHz": 8.77, "highest_NQR_line_MHz": 2.59}}}, "structure": {"cell": {"a": 8.109, "b": 5.299, "c": 6.904, "beta": 91.59}, "sites": [["Cd", "2a", 0, 0, 0], ["Fe", "2c", 0, 0, 0.5], ["S", "4i", 0.3549, 0, 0.7408], ["O", "4i", 0.2454, 0, 0.5687], ["O", "4i", 0.2685, 0, 0.9241], ["O", "8j", 0.0377, 0.2701, 0.2649]], "relaxed_in": "r²SCAN+U (U = 2.5 eV on Fe)", "starting_structure": "a calculated one, made by putting other elements into a structure from the Materials Project or the Crystallography Open Database and relaxing it with the learned potential PET-OMat"}, "ground_state": {"method": "r²SCAN+U", "program": "dft", "energy_above_hull_meV_per_atom": 0, "magnetic_order": "antiferromagnetic"}, "notes_on_the_results": {"notes": ["By Löwdin's projections, O1's p orbital along the axis of Vzz holds 1.47 electrons, and the two across it 1.80 each on average; O2's p orbital along the axis of Vzz holds 1.47 electrons, and the two across it 1.80 each on average; O3's p orbital along the axis of Vzz holds 1.47 electrons, and the two across it 1.81 each on average. These counts move charge from anions to cations, so they compare only between sites with like neighbours, and to about 0.03 electron. In our tests such counts followed large changes of a gradient, but not always those of about 10%.", "Where the asymmetry is near 1, Vzz's sign and axis say little.", "The remaining notes are on the crystal's structure and ground state.", "The electrons with a U may settle in several states, and this is the lowest that a search found in this cell."]}, "run_times": {"this_property": ["r²SCAN+U single point with electric field gradients (24 atoms, 144 k-points, spin-polarised): 74 s on 16 vCPUs (Intel Xeon).", "r²SCAN+U single point (24 atoms, 144 k-points, spin-polarised): 91 s on 16 vCPUs (Intel Xeon).", "Together these used 44 vCPU-minutes."]}}